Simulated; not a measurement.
{"formula": "Sr2Ir3", "space_group": "Cmce", "property": "plasma frequency and Fermi velocity", "method": {"name": "r²SCAN", "program": "The DFT code and BoltzTraP2 26.3.1", "known_error": "In our tests on 28 metals, its plasma frequencies missed the measured ones by 13% in the median and were mostly too high, most of all in the magnets Fe and FeSn, at 1.7 and 2.6 times the measured."}, "notes": ["BoltzTraP2 interpolated the bands from 1085 irreducible k-points. The sums over the Fermi surface are at 300 K, without spin–orbit coupling. The plasma frequency is Drude's, unscreened. All electrons are taken to have one mean free path λ, which isn't calculated. Correlations that make electrons heavier are left out."], "values": {"plasma_frequency_eV": 3.76, "rms_fermi_velocity_1e5_m_per_s": 4.79, "resistivity_times_mean_free_path_1e-16_ohm_m2": 18.2, "lowest_plasma_frequency_eV": 0.74, "highest_plasma_frequency_eV": 5.06, "resistivity_times_mean_free_path_along_best_axis_1e-16_ohm_m2": 10.2, "resistivity_times_mean_free_path_along_worst_axis_1e-16_ohm_m2": 309}, "structure": {"cell": {"a": 5.172, "b": 10.775, "c": 8.166}, "sites": [["Sr", "8f", 0, 0.156, 0.4047], ["Ir", "4a", 0, 0, 0], ["Ir", "8e", 0.25, 0.4141, 0.25]], "relaxed_in": "r²SCAN", "starting_structure": "a calculated one from the Alexandria database"}, "ground_state": {"method": "r²SCAN", "program": "dft", "energy_above_hull_meV_per_atom": 41, "magnetic_order": "none"}, "notes_on_the_results": {"notes": ["The plasma frequency is 5.06 eV along a, 4.03 along c and 0.74 along b, with a root mean square of 3.76. On their own k-mesh, these sums have 0.54 states per eV and atom at the Fermi level.", "The resistivity times λ is 10.2 × 10⁻¹⁶ Ω m² along a, 15.8 along c and 309 along b, with a harmonic mean of 18.2."]}, "run_times": {"this_property": ["r²SCAN single point with band energies, 7 runs (10 atoms, 240 k-points): from 10 s (bands at 75 k-points) to 32 s (bands at 320 k-points) on 16 vCPUs (AMD EPYC), summing to 2.5 min.", "BoltzTraP2, band interpolation and Boltzmann transport, 4 runs (10 atoms, 9 bands): from 5 s (75 irreducible k-points) to 13 s (1,085 irreducible k-points) on 4 vCPUs (AMD EPYC), summing to 29 s.", "Together these used 42 vCPU-minutes."]}}